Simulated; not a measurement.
{"formula": "WCl6", "space_group": "P-3m1", "property": "lattice thermal conductivity", "of": {"temperature_K": 300}, "method": {"name": "the phonons' Boltzmann equation with three-phonon, four-phonon and isotope scattering, and wave-like tunnelling between branches, on forces from r²SCAN+rVV10", "program": "The DFT code, phono3py 4.13 and FourPhonon 1.3, with our own scripts for the force constants", "known_error": "Our test against measurement left out runs that failed such a check."}, "notes": ["An element's sites are numbered in the order in which the structure lists them.", "Wavevectors q are in the reciprocal axes of the conventional cell.", "The values leave out spin–orbit coupling."], "caution": "Some of these results are doubtful; see the notes after them.", "structure": {"cell": {"a": 10.423, "c": 5.618}, "sites": [["W", "1a", 0, 0, 0], ["W", "2d", "1/3", "2/3", 0.4877], ["Cl", "6i", 0.1037, 0.8963, 0.2353], ["Cl", "6i", 0.2297, 0.7703, 0.7234], ["Cl", "6i", 0.437, 0.563, 0.2521]], "relaxed_in": "r²SCAN+rVV10", "starting_structure": "a calculated one from the Materials Project"}, "values": {"conductivity_W_per_m_K": null}, "ground_state": {"method": "r²SCAN+rVV10", "program": "dft", "energy_above_hull_meV_per_atom": 0, "magnetic_order": "none"}, "notes_on_the_results": {"notes": ["The conductivity isn't settled, since much of the heat would pass by tunnelling between modes, which this method overestimates in a crystal of weakly bound layers, chains or molecules.", "The solution itself came to 0.61 W/(m K), as a mean over directions. That and the figures below may be far off, and count as no values. The force constants were fitted to the forces in 68 randomly displaced supercells, with Born charges found by perturbation theory with r²SCAN.", "By direction, the solution came to 0.49 W/(m K) in the plane of a and b, and 0.84 along c. The lowest isn't settled, since much of it is tunnelling between modes, which this method overestimates across weakly bound layers or chains.", "The heat capacity is 1.51 MJ/(m³ K). In displacements as large as classical thermal motion's, the cubic forces are 17% of the harmonic ones. The strongest bonds set that figure, which says little of a loosely held atom. Over all the modes, most of which carry little heat, the phonons' widths are on average 4.2% of their frequencies, and would be 2.3% without four-phonon scattering. Four-phonon collisions make 24% of the scattering of those that carry the heat.", "Half of the heat is carried by phonons below 33 cm⁻¹, and nine tenths below 163, in a spectrum that reaches 408 and whose widest gap runs from 212 to 318. Half is carried by free paths of over 5.9 nm, in modes that hold 2.2% of the heat capacity. Half is carried by phonons that are faster than 1.3 km/s, and half by those that live longer than 4.8 ps. These medians follow whichever modes still carry the heat, so more scattering can raise them.", "By frequency, in steps of 50 cm⁻¹ from zero, the shares of the heat are 79, 5, 5, 3, 1, 0 and 2%, with 4% above 350. By branch, counted from the lowest at each wavevector, the first 6 carry 17, 19, 18, 5, 9 and 7%, and the other 57 together 25%.", "These are the 8 modes with the largest shares of the heat on this mesh of 275 wavevectors, each with its number of equivalent wavevectors, its frequency, speed and lifetime, and their joint share: branch 3 at q = (1/5, 0, 0), ×6, 19 cm⁻¹, 2.5 km/s, 9.2 ps, 4.0%; branch 1 at q = (1/5, 0, 0), ×6, 10 cm⁻¹, 1.3 km/s, 20 ps, 2.5%; branch 3 at q = (0, 1/5, 1/11), ×6, 22 cm⁻¹, 2.3 km/s, 7.5 ps, 2.2%; branch 5 at q = (1/5, 1/5, 1/11), ×12, 33 cm⁻¹, 1.9 km/s, 5.5 ps, 2.0%; branch 3 at q = (1/5, 0, 1/11), ×6, 22 cm⁻¹, 2.2 km/s, 6.7 ps, 1.9%; branch 2 at q = (1/5, 0, 1/11), ×6, 15 cm⁻¹, 1.7 km/s, 11 ps, 1.9%; branch 2 at q = (0, 1/5, 1/11), ×6, 15 cm⁻¹, 1.7 km/s, 9.5 ps, 1.6%; branch 2 at q = (1/5, 0, 0), ×6, 12 cm⁻¹, 1.6 km/s, 8.8 ps, 1.5%. The modes nearest Γ also stand for the longer waves that the mesh misses, so their shares, and those of the lowest frequencies, depend on the mesh. The four-phonon rates are sampled at random, so the lifetime and share of a mode that is scattered mostly that way can be far off.", "It would be 34% higher without four-phonon scattering, 2% higher with one isotope of each element, and 2% lower by relaxation times, which treat every collision as resisting the flow. Tunnelling between modes gives 23% of it, or 0.14 W/(m K), which is left out of the shares of the heat above. Our own correction for the longest sound waves, which phono3py's mesh samples poorly, gives 8% of the conductivity. In grains of 100 nm, whose walls scatter every phonon, it is 0.56 W/(m K), or 92% as much. That includes 0.14 W/(m K) of tunnelling, which was calculated again with the walls' scattering added to the modes' widths. Of the heat in those grains, tunnelling aside, half is carried below 34 cm⁻¹ and nine tenths below 167, and the lowest three branches carry 52%. Tunnelling isn't calculated again for the mean values without four-phonon scattering and with one isotope of each element, but is held at 0.14 W/(m K).", "By the fitted force constants, the lowest optical mode at Γ is 32 cm⁻¹, moving the atoms mostly along c, with 51% of its kinetic energy on Cl (26% on Cl2 and 25% on Cl3) and 49% on W (49% on W2); and the lowest mode of the waves that double the cell, at M, is 22 cm⁻¹, moving the atoms mostly along c, with 53% of its kinetic energy on Cl (34% on Cl1) and 47% on W (31% on W1 and 16% on W2). Under 40 cm⁻¹ the fit can be off by tens of cm⁻¹, and can hide a weak instability. A mode can be low because its atoms are heavy, so these shares needn't show which atom is held most loosely.", "At 300 K its phonons are strongly damped. Heat then also shifts their frequencies, which is left out, and can change the value by a third or more.", "A separate calculation of its harmonic spectrum, by frozen waves, found no imaginary mode at its own wavevectors.", "The remaining notes are on the crystal's structure and ground state.", "In our tests on crystals of molecules, so narrow a gap in r²SCAN+rVV10 was typically 25 to 40% narrower than HSE06's."]}, "run_times": {"this_property": ["Drawing of randomly displaced supercells: 1 s on 4 vCPUs (AMD EPYC).", "r²SCAN+rVV10 single point, 72 runs: from 5 s (63 atoms, 3 k-points) to 74 s (105 atoms, 2×2×2 k-mesh) on 16 vCPUs, summing to 32 min.", "r²SCAN DFPT permittivity and Born charges with their ground state (21 atoms, 36 k-points, further k-points of its own for the field's response): 21 s on 16 vCPUs (AMD EPYC).", "phono3py and FourPhonon, phonon Boltzmann transport with three-phonon scattering and randomly sampled four-phonon processes, after a fit of force constants to given forces (21 atoms, 275 three-phonon q-points): 3.0 min on 16 vCPUs (Intel Xeon).", "Together these used 9.3 vCPU-hours."]}}